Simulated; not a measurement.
{"formula": "Rh4PtGa", "space_group": "Cmmm", "property": "orbital make-up of the electronic states", "method": {"name": "r²SCAN, with Löwdin's projections of the states", "program": "our DFT code", "known_error": "In our tests on 61 crystals, our DFT code and VASP agreed within 0.05 eV on a centre and 1 point on a share nine times in ten, but another choice of orbitals often changes a share by 10 to 60% of itself, and typically moves a centre by 0.1 eV, or by 0.3 for an early metal's d and 0.7 for a metal's p."}, "notes": ["Our DFT code projects the states on free atoms' orbitals, made orthogonal by Löwdin's method, and our own script averages over energy, so counts and shares are approximate.", "A shell's centre is the mean energy of the middle 80% of its filled states, over all its element's atoms, and its marks are the means around their 10% and 90% points. Its count includes its share of the bonds, so a formally empty shell has one too.", "Energies are from the Fermi level, and states are counted down to −12 eV, or −17 for Ga 4s and Ga 4p. A shell may have gaps between its marks, so its centre is a mean and needn't be a level. Weight in a distant band can pull a mark far out, and the centre too.", "Densities of states are of both spins, and are converged to about 5%, except beside narrow peaks and in dips. Those at the Fermi level are averaged over about 0.1 eV, so beside a steep edge they take in its tail.", "The rest of the states lies in shells that aren't named, such as most elements' outer s, or in no orbital, as between the atoms. Most metals' empty p shells aren't projected on, so their neighbours' counts and shares take in part of that weight.", "These states are calculated without spin–orbit coupling, which would split Pt 5d."], "values": {"filled_shells": {"Rh 4d": {"electrons_per_atom": 8.2, "centre_eV": -2.85, "lower_mark_eV": -5.3, "upper_mark_eV": -0.6}, "Pt 5d": {"electrons_per_atom": 8.8, "centre_eV": -3.74, "lower_mark_eV": -5.7, "upper_mark_eV": -1.1}, "Ga 4s": {"electrons_per_atom": 1.1, "centre_eV": -7.43, "lower_mark_eV": -9.4, "upper_mark_eV": -1.9}, "Ga 4p": {"electrons_per_atom": 2.2, "centre_eV": -4.34, "lower_mark_eV": -6.8, "upper_mark_eV": -1.3}}, "states_at_the_fermi_level_per_eV_per_atom": 1.05, "mean_states_per_eV_per_atom_in_ranges_from_the_fermi_level": {"−1.5 to 0 eV": 1.23, "−0.3 to 0 eV": 1.19, "0 to 0.3 eV": 1.01, "0 to 1.5 eV": 0.72}, "shares_at_the_fermi_level_percent": {"Rh 4d": 84, "Pt 5d": 9, "Ga 4p": 2, "Ga 4s": 1, "the rest": 4}, "states_at_the_fermi_level_per_eV_per_atom_of_its_element": {"Rh 4d": 1.33, "Pt 5d": 0.54, "Ga 4s": 0.052, "Ga 4p": 0.12}}, "structure": {"cell": {"a": 3.822, "b": 11.427, "c": 3.854}, "sites": [["Rh", "4i", 0, 0.3294, 0], ["Rh", "4j", 0, 0.1666, 0.5], ["Pt", "2a", 0, 0, 0], ["Ga", "2c", 0.5, 0, 0.5]], "relaxed_in": "r²SCAN", "starting_structure": "a calculated one from the Alexandria database"}, "ground_state": {"method": "r²SCAN", "program": "our DFT code", "energy_above_hull_meV_per_atom": 41, "magnetic_order": "none"}, "notes_on_the_results": {"notes": ["Within 1.5 eV of the Fermi level the density of states, per eV and atom and averaged over about 0.1 eV, is highest (1.39) at −1.35 eV. Within 1.5 eV of the Fermi level it is lowest (0.32) at the upper end of that range."]}, "run_times": {"this_property": ["Our DFT code, r²SCAN single point with density of states (6 atoms, 900 k-points, 5,508-point k-mesh for the density of states): 23 s on 16 vCPUs (AMD EPYC)."]}}